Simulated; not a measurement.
{"formula": "Mg5Pt2Ga5", "space_group": "C2/m", "property": "Bader charges", "method": {"name": "r²SCAN, with Bader's analysis of the density", "program": "our DFT code", "known_error": "In our tests on over 100 crystals, our DFT code's and VASP's mean charges of an element differed by 0.01 e in the median, and by about 0.3 e at most, in perchlorates, where our DFT code's match a calculation with all the electrons."}, "notes": ["Sites are numbered by element in the order of the structure's list, and are given only where an element's atoms differ by 0.05 e or more.", "A Bader charge is not an oxidation state: in a salt it's usually smaller, and in an alloy it also counts how the atoms share the space.", "Our own script averages the atoms' charges, and gives any maximum of the density on a bond between two like atoms of a non-metal or metalloid to those atoms.", "Electrons between the atoms, as in an electride, count as an atom's unless the density has a maximum there.", "The values leave out spin–orbit coupling."], "values": {"mean_charges_e": {"Mg": 1.56, "Pt": -2.16, "Ga": -0.7}, "charges_of_unlike_sites_e": {"Mg1": 1.61, "Mg2": 1.59, "Mg3": 1.5, "Ga1": -0.79, "Ga2": -0.2, "Ga3": -1.14}, "mean_basin_volumes_Å3": {"Mg": 6.7, "Pt": 29.9, "Ga": 24.7}}, "structure": {"cell": {"a": 14.131, "b": 4.324, "c": 9.496, "beta": 131.68}, "sites": [["Mg", "2a", 0, 0, 0], ["Mg", "4i", 0.1255, 0, 0.8344], ["Mg", "4i", 0.1717, 0, 0.5228], ["Pt", "4i", 0.3515, 0, 0.919], ["Ga", "2d", 0, 0.5, 0.5], ["Ga", "4i", 0.2656, 0, 0.2307], ["Ga", "4i", 0.4421, 0, 0.7371]], "relaxed_in": "r²SCAN", "starting_structure": "a calculated one from the Alexandria database"}, "ground_state": {"method": "r²SCAN", "program": "our DFT code", "energy_above_hull_meV_per_atom": 63, "magnetic_order": "none"}, "run_times": {"this_property": ["Our DFT code, r²SCAN single point with Bader charges (12 atoms, 432 k-points): 23 s on 16 vCPUs (AMD EPYC)."]}}